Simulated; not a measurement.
{"material": "RhBi on SiGe(110)", "family": "metallic compounds on silicon and germanium", "design": {"semiconductor": "SiGe", "face": "(110)", "contact": "RhBi"}, "name": "RhBi on SiGe(110)", "semiconductor": "SiGe", "semiconductor_face": "(110)", "contact": "RhBi", "contact_structure": "relaxed from COD 9008914", "contact_space_group": "P6_3/mmc", "spin": "none, so any magnetic order is left out", "terminating_element": null, "segregated_element": null, "method": "Periodic cells of alternating semiconductor and contact, each with two interfaces and its own orientation of the contact, which takes the strain. The learned potential PET-MAD chose each cell's endings and arrangement. Our DFT code then relaxed all but the semiconductor's middle in r²SCAN (PAW, 480 eV). A barrier joins r²SCAN's Fermi level to the bulk's HSE06 band edges through the electrostatic potential in that middle, with spin–orbit coupling in the valence edge. It and the interface energy are means of the cell's two interfaces. The interface energy is against the bulk semiconductor and the strained contact, whose strain energy is the learned potential's, at the chemical potentials given, which are in the middle of any range that is left free, and against the pure element for any added atoms. That with no reservoir has each cell at the potentials that favour it least, of those that the two crystals allow. A relaxation has settled once its forces are under 0.12 eV/Å and the next step promises under 0.03 eV, or once they are under 0.35 eV/Å and two steps have gained under 0.03 eV.", "check_against_measurements": {"summary": "This method failed its comparison with measurements on such contacts. Against published barriers of 12 compound contacts on Si and Ge, half of them sputtered nitrides and most with one reading, it was 0.30 eV off (root mean square). The difference between two contacts was 0.36 eV off, which is worse than the 0.26 eV of predicting none, and had the right sign in only 7 of 18 pairs that differ by 0.2 eV or more. Three of the nitrides, including the worst miss, had an amorphous layer at the interface, which the calculation lacks, but it fails without them too. SiGe and interface energies are unchecked. So these values are this method's, and aren't known to be a real contact's.", "properties": {}}, "notes": ["every interface is clean and at 0 K; the search lets the outer 3 to 4 Å of each crystal mix, which for a reactive metal can take up most or all of the contact, as that may be only 11 Å thick", "the search is short and can miss the lowest arrangement, and the barriers have no image lowering or band bending", "the k-mesh is shifted to leave out the zone's centre, so states at a band's very edge aren't sampled; a negative barrier means that the Fermi level lies in the band, and its size is rough", "VASP supplied the band edges' small steps from the k-mesh to the true extrema, and the spin–orbit shift", "SiGe is an ordered crystal, which stands for the alloy with equal parts"], "caution": "Some of these results are doubtful; see the notes after them.", "electron_barrier_eV": 0.89, "hole_barrier_eV": 0.14, "hse06_band_gap_eV": 1.03, "interface_energy_J_per_m2": -0.64, "interface_energy_with_no_reservoir_J_per_m2": -0.37, "values_are": "means over the cells", "cells_without_a_result": 0, "barrier_standard_error_eV": 0.1, "barrier_standard_error_is": "from the 0.14 eV by which such a contact's cells usually scatter", "chemical_potentials_against_the_elements_eV": {"Si": 0.01, "Ge": 0.01, "Rh": -0.19, "Bi": -0.19}, "cells": [{"contact_face": "(10-10)", "contact_strains_percent": [-2.6, -5.1], "area_angstrom2": 43.5, "formula": "Bi12Ge28Rh20Si29", "electron_barrier_eV": 0.89, "hole_barrier_eV": 0.14, "interface_energy_J_per_m2": -0.76, "rough_electron_barriers_at_the_semiconductors_upper_and_lower_faces_from_the_field_in_its_middle_eV": [0.83, 0.95], "k_mesh": [4, 4, 1], "largest_force_eV_per_angstrom": 0.068, "relaxation_settled": true, "thickest_mixed_layer_angstrom": 2.1, "contact_atoms": 32, "contact_atoms_over_3.6_angstrom_from_the_semiconductors": 14, "structure_from_the_learned_potential": {"lattice_angstrom": [[3.921, 5.545, 0.0], [-3.921, 5.545, 0.0], [0.411, 1.771, 40.864]], "species": ["Bi", "Bi", "Bi", "Bi", "Rh", "Rh", "Si", "Rh", "Rh", "Si", "Si", "Ge", "Rh", "Rh", "Ge", "Ge", "Si", "Si", "Ge", "Ge", "Ge", "Ge", "Si", "Si", "Si", "Si", "Ge", "Ge", "Si", "Si", "Ge", "Ge", "Si", "Si", "Ge", "Ge", "Si", "Si", "Ge", "Ge", "Si", "Si", "Ge", "Ge", "Si", "Si", "Ge", "Ge", "Si", "Si", "Ge", "Ge", "Si", "Si", "Ge", "Ge", "Ge", "Ge", "Si", "Si", "Ge", "Ge", "Rh", "Rh", "Rh", "Ge", "Si", "Si", "Si", "Si", "Rh", "Rh", "Rh", "Bi", "Bi", "Bi", "Bi", "Rh", "Rh", "Rh", "Rh", "Bi", "Bi", "Bi", "Bi", "Rh", "Rh", "Rh", "Rh"], "cartesian_positions_angstrom": [[1.898, 5.483, -17.454], [-2.035, 5.679, -17.116], [-0.221, 2.576, -15.883], [0.062, 8.466, -15.854], [0.499, 5.111, -15.207], [-2.69, 5.312, -14.504], [2.566, 4.977, -14.144], [1.859, 7.274, -13.854], [1.81, 2.656, -13.822], [-0.631, 6.457, -13.687], [0.076, 1.134, -12.981], [-1.536, 4.042, -12.783], [0.638, 5.059, -12.235], [-0.159, 9.914, -12.107], [0.942, 7.696, -11.6], [1.812, 3.027, -11.41], [0.006, 10.997, -10.023], [0.069, 5.494, -9.961], [-1.963, 6.828, -9.689], [2.023, 6.865, -9.578], [-0.014, 9.712, -7.926], [0.01, 4.154, -7.915], [1.961, 2.748, -7.816], [-1.961, 2.818, -7.775], [-3.925, 5.524, -5.92], [0.01, 5.531, -5.919], [-1.958, 6.914, -5.863], [1.966, 6.928, -5.86], [-1.96, 8.317, -3.921], [-1.96, 2.772, -3.921], [0.0, 9.703, -3.921], [0.0, 4.158, -3.921], [0.0, 0.0, -1.96], [0.0, 5.545, -1.96], [-1.96, 6.931, -1.96], [1.96, 6.931, -1.96], [-1.96, 8.317, 0.0], [-1.96, 2.772, 0.0], [0.0, 9.703, 0.0], [0.0, 4.158, 0.0], [-3.921, 5.545, 1.96], [0.0, 5.545, 1.96], [-1.96, 6.931, 1.96], [1.96, 6.931, 1.96], [1.96, 2.772, 3.921], [-1.96, 2.772, 3.921], [0.0, 9.703, 3.921], [0.0, 4.158, 3.921], [-3.925, 5.523, 5.923], [0.0, 5.526, 5.918], [-1.962, 6.911, 5.846], [1.96, 6.926, 5.877], [1.957, 2.774, 7.766], [-1.966, 2.792, 7.83], [0.005, 4.163, 7.917], [-0.011, 9.716, 7.932], [1.957, 6.824, 9.672], [-1.965, 6.871, 9.619], [-0.017, 5.474, 9.996], [0.007, -0.07, 10.037], [-1.942, 3.294, 11.215], [2.017, 2.975, 11.42], [0.022, 4.448, 12.163], [2.198, 6.481, 12.231], [-0.06, 9.868, 12.158], [-1.576, 6.348, 12.807], [0.044, 2.164, 12.966], [0.786, 8.045, 13.35], [2.149, 4.713, 13.898], [-1.724, 4.296, 14.252], [0.245, 6.177, 14.508], [0.368, 0.342, 14.527], [0.391, 3.399, 14.897], [2.288, 7.256, 16.174], [-1.604, 7.368, 16.15], [0.337, 10.21, 17.145], [0.346, 4.569, 17.414], [-1.664, 5.981, 18.579], [2.34, 5.971, 18.69], [2.422, 3.206, 18.625], [-1.736, 3.18, 18.576], [0.318, 7.297, 20.03], [0.367, 1.882, 19.926], [2.306, 4.612, 21.071], [-1.646, 4.537, 20.962], [0.47, 0.4, 22.374], [0.18, 5.942, 22.469], [0.341, 3.225, 22.349], [0.321, 8.764, 22.404]]}, "structure_relaxed_in_r2scan": {"lattice_angstrom": [[3.921, 5.545, 0.0], [-3.921, 5.545, 0.0], [0.399, 1.723, 40.824]], "species": ["Bi", "Bi", "Bi", "Bi", "Rh", "Rh", "Si", "Rh", "Rh", "Si", "Si", "Ge", "Rh", "Rh", "Ge", "Ge", "Si", "Si", "Ge", "Ge", "Ge", "Ge", "Si", "Si", "Si", "Si", "Ge", "Ge", "Si", "Si", "Ge", "Ge", "Si", "Si", "Ge", "Ge", "Si", "Si", "Ge", "Ge", "Si", "Si", "Ge", "Ge", "Si", "Si", "Ge", "Ge", "Si", "Si", "Ge", "Ge", "Si", "Si", "Ge", "Ge", "Ge", "Ge", "Si", "Si", "Ge", "Ge", "Rh", "Rh", "Rh", "Ge", "Si", "Si", "Si", "Si", "Rh", "Rh", "Rh", "Bi", "Bi", "Bi", "Bi", "Rh", "Rh", "Rh", "Rh", "Bi", "Bi", "Bi", "Bi", "Rh", "Rh", "Rh", "Rh"], "cartesian_positions_angstrom": [[1.918, 5.507, -17.435], [-2.003, 5.82, -17.036], [-0.27, 2.684, -15.892], [0.123, 8.465, -15.879], [0.547, 5.13, -15.154], [-2.627, 5.272, -14.453], [2.611, 4.991, -14.109], [1.897, 7.285, -13.814], [1.827, 2.674, -13.845], [-0.61, 6.481, -13.668], [0.135, 1.162, -13.016], [-1.487, 4.047, -12.726], [0.645, 5.083, -12.191], [-0.107, 9.962, -12.079], [0.91, 7.697, -11.596], [1.893, 3.022, -11.413], [-0.017, 11.011, -9.968], [0.03, 5.462, -9.905], [-1.978, 6.823, -9.672], [1.972, 6.843, -9.573], [-0.032, 9.712, -7.898], [-0.014, 4.118, -7.878], [1.952, 2.747, -7.786], [-1.994, 2.801, -7.75], [-3.929, 5.532, -5.906], [0.001, 5.525, -5.91], [-1.962, 6.911, -5.853], [1.953, 6.922, -5.849], [-1.96, 8.317, -3.921], [-1.96, 2.772, -3.921], [0.0, 9.703, -3.921], [0.0, 4.158, -3.921], [0.0, 0.0, -1.96], [0.0, 5.545, -1.96], [-1.96, 6.931, -1.96], [1.96, 6.931, -1.96], [-1.96, 8.317, 0.0], [-1.96, 2.772, 0.0], [0.0, 9.703, 0.0], [0.0, 4.158, 0.0], [-3.921, 5.545, 1.96], [0.0, 5.545, 1.96], [-1.96, 6.931, 1.96], [1.96, 6.931, 1.96], [1.96, 2.772, 3.921], [-1.96, 2.772, 3.921], [0.0, 9.703, 3.921], [0.0, 4.158, 3.921], [-3.926, 5.533, 5.913], [-0.003, 5.53, 5.906], [-1.962, 6.917, 5.841], [1.956, 6.923, 5.861], [1.963, 2.775, 7.75], [-1.975, 2.819, 7.775], [0.012, 4.16, 7.899], [-0.026, 9.734, 7.927], [1.944, 6.821, 9.6], [-1.966, 6.878, 9.627], [-0.03, 5.443, 9.987], [0.009, -0.08, 10.053], [-1.957, 3.296, 11.132], [2.007, 2.985, 11.468], [-0.001, 4.412, 12.165], [2.088, 6.446, 12.095], [-0.03, 9.886, 12.209], [-1.612, 6.327, 12.804], [-0.059, 2.081, 12.979], [0.794, 7.99, 13.312], [2.17, 4.762, 13.9], [-1.724, 4.264, 14.226], [0.248, 6.162, 14.529], [0.46, 0.35, 14.614], [0.4, 3.398, 14.871], [2.317, 7.245, 16.165], [-1.585, 7.392, 16.174], [0.358, 10.173, 17.149], [0.369, 4.626, 17.399], [-1.686, 5.987, 18.576], [2.393, 5.976, 18.717], [2.417, 3.218, 18.58], [-1.693, 3.172, 18.502], [0.328, 7.303, 19.996], [0.39, 1.914, 19.944], [2.332, 4.62, 21.057], [-1.636, 4.522, 20.916], [0.554, 0.424, 22.417], [0.111, 5.996, 22.439], [0.35, 3.263, 22.376], [0.367, 8.77, 22.365]]}}, {"contact_face": "(10-10)", "contact_strains_percent": [-2.6, -5.1], "area_angstrom2": 65.2, "formula": "Bi18Ge42Rh28Si42", "electron_barrier_eV": 0.89, "hole_barrier_eV": 0.14, "interface_energy_J_per_m2": -0.53, "k_mesh": [4, 4, 1], "largest_force_eV_per_angstrom": 0.036, "relaxation_settled": true, "thickest_mixed_layer_angstrom": 2.9, "contact_atoms": 46, "contact_atoms_over_3.6_angstrom_from_the_semiconductors": 20, "structure_from_the_learned_potential": {"lattice_angstrom": [[3.921, 5.545, 0.0], [-7.841, 5.545, 0.0], [3.736, 0.962, 40.533]], "species": ["Bi", "Bi", "Bi", "Bi", "Bi", "Bi", "Rh", "Rh", "Ge", "Si", "Ge", "Ge", "Rh", "Rh", "Rh", "Si", "Rh", "Si", "Rh", "Rh", "Ge", "Si", "Ge", "Si", "Si", "Ge", "Si", "Si", "Ge", "Ge", "Si", "Ge", "Ge", "Ge", "Si", "Si", "Si", "Ge", "Si", "Si", "Si", "Ge", "Ge", "Ge", "Si", "Si", "Si", "Ge", "Ge", "Ge", "Si", "Si", "Si", "Ge", "Ge", "Ge", "Si", "Si", "Si", "Ge", "Ge", "Ge", "Si", "Si", "Si", "Ge", "Ge", "Ge", "Si", "Si", "Si", "Ge", "Ge", "Ge", "Si", "Si", "Si", "Ge", "Ge", "Ge", "Ge", "Si", "Ge", "Ge", "Si", "Si", "Si", "Ge", "Si", "Ge", "Rh", "Ge", "Si", "Ge", "Rh", "Rh", "Rh", "Rh", "Rh", "Si", "Ge", "Si", "Si", "Ge", "Rh", "Rh", "Bi", "Bi", "Bi", "Bi", "Bi", "Bi", "Rh", "Rh", "Rh", "Rh", "Rh", "Rh", "Bi", "Bi", "Bi", "Bi", "Bi", "Bi", "Rh", "Rh", "Rh", "Rh", "Rh", "Rh"], "cartesian_positions_angstrom": [[-3.51, 6.616, -18.151], [-2.329, 2.763, -17.967], [3.054, 4.748, -17.795], [-0.258, 5.506, -17.008], [-5.439, 4.072, -17.021], [1.161, 1.998, -16.841], [-4.48, 6.236, -15.568], [0.036, 7.781, -15.437], [-2.513, 7.726, -15.13], [-3.055, 4.348, -14.818], [1.948, 4.261, -14.712], [-1.158, 2.286, -14.697], [-7.613, 5.713, -14.665], [-0.542, 4.647, -14.362], [-5.205, 4.145, -13.532], [-5.656, 6.472, -13.489], [-4.15, 8.521, -13.447], [-0.681, 6.849, -13.367], [1.576, 6.35, -13.322], [-2.96, 6.027, -13.244], [3.489, 5.111, -12.294], [-2.25, 8.075, -12.007], [-0.036, 3.995, -11.961], [-5.899, 8.158, -11.855], [-1.984, 2.501, -11.738], [-3.632, 4.215, -11.696], [-0.017, 5.484, -9.95], [-7.83, 5.582, -9.914], [-1.936, 6.986, -9.85], [-5.84, 6.931, -9.808], [-3.88, 5.56, -9.75], [1.941, 6.879, -9.682], [-3.901, 9.688, -7.944], [-0.031, 4.159, -7.907], [-1.929, 8.324, -7.86], [1.952, 2.788, -7.867], [-1.974, 2.756, -7.782], [-3.902, 4.172, -7.795], [-3.921, 5.568, -5.86], [-7.831, 5.521, -5.93], [-0.004, 5.526, -5.908], [-1.95, 6.939, -5.891], [-5.886, 6.946, -5.893], [1.966, 6.903, -5.854], [-1.96, 8.317, -3.921], [-5.881, 8.317, -3.921], [-1.96, 2.772, -3.921], [-3.921, 4.158, -3.921], [-3.921, 9.703, -3.921], [0.0, 4.158, -3.921], [-3.921, 5.545, -1.96], [0.0, 0.0, -1.96], [0.0, 5.545, -1.96], [-1.96, 6.931, -1.96], [-5.881, 6.931, -1.96], [1.96, 6.931, -1.96], [-1.96, 8.317, 0.0], [-5.881, 8.317, 0.0], [-1.96, 2.772, 0.0], [-3.921, 4.158, 0.0], [-3.921, 9.703, 0.0], [0.0, 4.158, 0.0], [-3.921, 5.545, 1.96], [-7.841, 5.545, 1.96], [0.0, 5.545, 1.96], [-1.96, 6.931, 1.96], [-5.881, 6.931, 1.96], [1.96, 6.931, 1.96], [-1.96, 8.317, 3.921], [1.96, 2.772, 3.921], [-1.96, 2.772, 3.921], [-3.921, 4.158, 3.921], [-3.921, 9.703, 3.921], [0.0, 4.158, 3.921], [-3.962, 5.547, 5.875], [-7.844, 5.53, 5.919], [0.034, 5.568, 5.868], [-1.961, 6.886, 5.847], [-5.906, 6.939, 5.892], [1.981, 6.975, 5.93], [-3.954, 9.539, 7.775], [-1.942, 2.947, 7.84], [0.081, 4.215, 7.828], [-3.999, 4.183, 7.847], [-1.94, 8.215, 7.826], [-5.938, 8.179, 7.961], [-4.225, 5.675, 9.75], [-2.076, 6.811, 9.805], [0.301, 5.515, 9.853], [-2.237, 1.924, 9.958], [-6.12, 6.996, 9.976], [-3.648, 10.518, 10.04], [-4.501, 8.295, 10.973], [-3.808, 3.252, 11.485], [1.488, 4.176, 11.501], [-2.301, 8.465, 11.661], [-0.739, 0.997, 11.723], [-0.883, 5.783, 11.874], [-4.959, 5.443, 12.037], [-6.515, 7.417, 12.288], [-0.912, 3.395, 12.313], [-2.948, 6.496, 12.734], [1.209, 6.06, 12.915], [-3.472, 10.263, 12.986], [-4.612, 8.057, 13.452], [-2.82, 4.317, 13.544], [-4.973, 5.622, 14.991], [0.252, 7.649, 14.995], [1.495, 3.998, 15.07], [-0.423, 1.043, 15.969], [-3.154, 8.442, 16.004], [-1.755, 4.74, 16.076], [0.223, 3.321, 17.43], [-1.098, 7.103, 17.322], [-6.326, 5.212, 17.404], [2.832, 4.314, 17.448], [-2.353, 2.407, 17.433], [-3.709, 6.171, 17.458], [-5.672, 7.51, 18.796], [0.85, 5.677, 18.711], [-4.322, 3.84, 18.729], [-3.739, 10.253, 19.815], [-1.072, 2.859, 19.874], [-2.371, 6.671, 19.815], [-0.418, 5.2, 21.073], [-1.748, 9.009, 21.124], [0.927, 1.389, 21.201], [2.166, 6.084, 21.204], [-3.068, 4.382, 21.164], [-4.322, 7.954, 21.324]]}, "structure_relaxed_in_r2scan": {"lattice_angstrom": [[3.921, 5.545, 0.0], [-7.841, 5.545, 0.0], [3.786, 1.008, 40.511]], "species": ["Bi", "Bi", "Bi", "Bi", "Bi", "Bi", "Rh", "Rh", "Ge", "Si", "Ge", "Ge", "Rh", "Rh", "Rh", "Si", "Rh", "Si", "Rh", "Rh", "Ge", "Si", "Ge", "Si", "Si", "Ge", "Si", "Si", "Ge", "Ge", "Si", "Ge", "Ge", "Ge", "Si", "Si", "Si", "Ge", "Si", "Si", "Si", "Ge", "Ge", "Ge", "Si", "Si", "Si", "Ge", "Ge", "Ge", "Si", "Si", "Si", "Ge", "Ge", "Ge", "Si", "Si", "Si", "Ge", "Ge", "Ge", "Si", "Si", "Si", "Ge", "Ge", "Ge", "Si", "Si", "Si", "Ge", "Ge", "Ge", "Si", "Si", "Si", "Ge", "Ge", "Ge", "Ge", "Si", "Ge", "Ge", "Si", "Si", "Si", "Ge", "Si", "Ge", "Rh", "Ge", "Si", "Ge", "Rh", "Rh", "Rh", "Rh", "Rh", "Si", "Ge", "Si", "Si", "Ge", "Rh", "Rh", "Bi", "Bi", "Bi", "Bi", "Bi", "Bi", "Rh", "Rh", "Rh", "Rh", "Rh", "Rh", "Bi", "Bi", "Bi", "Bi", "Bi", "Bi", "Rh", "Rh", "Rh", "Rh", "Rh", "Rh"], "cartesian_positions_angstrom": [[-3.525, 6.583, -18.138], [-2.333, 2.722, -17.97], [2.997, 4.707, -17.75], [-0.326, 5.53, -17.025], [-5.457, 4.025, -17.038], [1.15, 1.947, -16.779], [-4.503, 6.153, -15.547], [0.142, 7.774, -15.467], [-2.526, 7.791, -15.154], [-3.042, 4.324, -14.866], [1.939, 4.218, -14.711], [-1.116, 2.279, -14.625], [-7.601, 5.692, -14.623], [-0.502, 4.646, -14.403], [-5.167, 4.086, -13.517], [-5.666, 6.409, -13.416], [-4.132, 8.539, -13.417], [-0.681, 6.894, -13.417], [1.567, 6.334, -13.31], [-2.914, 6.032, -13.342], [3.473, 5.094, -12.242], [-2.285, 8.055, -12.0], [-0.024, 4.019, -11.964], [-5.902, 8.133, -11.85], [-1.99, 2.503, -11.718], [-3.57, 4.295, -11.704], [-0.022, 5.488, -9.932], [-7.84, 5.609, -9.858], [-1.94, 7.003, -9.824], [-5.839, 6.938, -9.784], [-3.883, 5.558, -9.714], [1.926, 6.896, -9.66], [-3.908, 9.693, -7.918], [-0.028, 4.166, -7.899], [-1.937, 8.333, -7.834], [1.952, 2.793, -7.85], [-1.975, 2.769, -7.762], [-3.907, 4.172, -7.773], [-3.923, 5.57, -5.851], [-7.835, 5.533, -5.918], [-0.005, 5.532, -5.902], [-1.952, 6.938, -5.88], [-5.886, 6.95, -5.889], [1.963, 6.91, -5.848], [-1.96, 8.317, -3.921], [-5.881, 8.317, -3.921], [-1.96, 2.772, -3.921], [-3.921, 4.158, -3.921], [-3.921, 9.703, -3.921], [0.0, 4.158, -3.921], [-3.921, 5.545, -1.96], [0.0, 0.0, -1.96], [0.0, 5.545, -1.96], [-1.96, 6.931, -1.96], [-5.881, 6.931, -1.96], [1.96, 6.931, -1.96], [-1.96, 8.317, 0.0], [-5.881, 8.317, 0.0], [-1.96, 2.772, 0.0], [-3.921, 4.158, 0.0], [-3.921, 9.703, 0.0], [0.0, 4.158, 0.0], [-3.921, 5.545, 1.96], [-7.841, 5.545, 1.96], [0.0, 5.545, 1.96], [-1.96, 6.931, 1.96], [-5.881, 6.931, 1.96], [1.96, 6.931, 1.96], [-1.96, 8.317, 3.921], [1.96, 2.772, 3.921], [-1.96, 2.772, 3.921], [-3.921, 4.158, 3.921], [-3.921, 9.703, 3.921], [0.0, 4.158, 3.921], [-3.958, 5.553, 5.868], [-7.846, 5.539, 5.889], [0.04, 5.569, 5.858], [-1.953, 6.887, 5.848], [-5.903, 6.933, 5.875], [1.979, 6.981, 5.92], [-3.957, 9.503, 7.713], [-1.932, 2.954, 7.818], [0.096, 4.219, 7.818], [-3.991, 4.207, 7.85], [-1.917, 8.213, 7.826], [-5.947, 8.154, 7.945], [-4.213, 5.664, 9.794], [-2.079, 6.808, 9.821], [0.324, 5.478, 9.854], [-2.29, 1.937, 9.924], [-6.076, 6.993, 9.988], [-3.721, 10.624, 9.927], [-4.474, 8.435, 10.89], [-3.84, 3.288, 11.444], [1.438, 4.161, 11.558], [-2.29, 8.403, 11.744], [-0.803, 0.991, 11.706], [-0.899, 5.762, 11.848], [-5.003, 5.436, 12.1], [-6.544, 7.391, 12.28], [-0.971, 3.366, 12.302], [-2.973, 6.45, 12.743], [1.152, 6.041, 12.936], [-3.558, 10.226, 12.881], [-4.637, 8.027, 13.435], [-2.842, 4.298, 13.573], [-4.975, 5.607, 14.989], [0.28, 7.633, 15.013], [1.494, 3.943, 15.063], [-0.46, 1.03, 15.995], [-3.117, 8.438, 15.956], [-1.774, 4.754, 16.106], [0.23, 3.305, 17.44], [-1.098, 7.147, 17.318], [-6.318, 5.216, 17.399], [2.843, 4.233, 17.46], [-2.362, 2.405, 17.481], [-3.709, 6.214, 17.492], [-5.691, 7.49, 18.831], [0.855, 5.656, 18.687], [-4.318, 3.87, 18.746], [-3.721, 10.231, 19.795], [-1.082, 2.854, 19.864], [-2.341, 6.698, 19.798], [-0.393, 5.186, 21.021], [-1.726, 9.001, 21.129], [0.954, 1.364, 21.2], [2.187, 6.085, 21.166], [-3.076, 4.448, 21.158], [-4.252, 7.926, 21.392]]}}], "notes_on_the_results": {"notes": ["at hole barriers under 0.13 eV the Fermi level is inside r²SCAN's own valence band, whose holes may hold the barrier up", "in all of its cells the two crystals have mixed, so the interface isn't abrupt: the barrier there is that of the mixed layer found, and not of the contact's own crystal and face, and the interface energy includes the heat of that reaction, as far as this thin cell and short search let it go", "the search could add or remove atoms at the chemical potentials given, as if from a reservoir, and the interface energy includes what that gained; had the two crystals been their only source, with pure elements left over, the same cells would give −0.37 J/m², or less if those elements reacted in turn"]}, "run_times": ["structure search with the learned potential PET-MAD, 2 runs (89 to 130 atoms): 441 to 596 s each on 16 vCPUs (AMD EPYC).", "r²SCAN relaxation in our DFT code, 2 runs (89 to 130 atoms): 70 to 145 s each on 16 vCPUs (AMD EPYC).", "r²SCAN single point in our DFT code (89 atoms): 273 s on 16 vCPUs (Intel Xeon).", "r²SCAN single point in our DFT code (130 atoms): 182 s on 16 vCPUs (AMD EPYC)."]}